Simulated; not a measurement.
{"formula": "Mg6MnCrO8", "space_group": "P4/mmm", "property": "plasma frequency and Fermi velocity", "method": {"name": "r²SCAN+U (U = 1.7 eV on Mn and 1 eV on Cr)", "program": "The DFT code and BoltzTraP2 26.3.1", "known_error": "In our tests on 28 metals, its plasma frequencies missed the measured ones by 13% in the median and were mostly too high, most of all in the magnets Fe and FeSn, at 1.7 and 2.6 times the measured."}, "notes": ["BoltzTraP2 interpolated the bands from 324 irreducible k-points. The sums over the Fermi surface are at 300 K, without spin–orbit coupling. The plasma frequency is Drude's, unscreened. All electrons are taken to have one mean free path λ, which isn't calculated. Correlations that make electrons heavier are left out.", "These figures depend on the U, and this method can leave a real Mott insulator metallic.", "These are the figures of the magnetic order that is given, and can change much with that order.", "The remaining notes are on the crystal's structure and ground state.", "r²SCAN+U can choose the wrong magnetic order, or give one to a crystal that really has none."], "caution": "The crystal's structure or ground state is in some doubt; see the notes after the results.", "values": {"plasma_frequency_eV": 1.74, "rms_fermi_velocity_1e5_m_per_s": 4.89, "resistivity_times_mean_free_path_1e-16_ohm_m2": 81.9, "lowest_plasma_frequency_eV": 0.58, "highest_plasma_frequency_eV": 2.09, "resistivity_times_mean_free_path_along_best_axis_1e-16_ohm_m2": 56.6, "resistivity_times_mean_free_path_along_worst_axis_1e-16_ohm_m2": 754, "spin_polarisation_of_current_percent": 100}, "structure": {"cell": {"a": 4.295, "c": 8.453}, "sites": [["Mg", "1a", 0, 0, 0], ["Mg", "1b", 0, 0, 0.5], ["Mg", "4i", 0, 0.5, 0.2525], ["Mn", "1c", 0.5, 0.5, 0], ["Cr", "1d", 0.5, 0.5, 0.5], ["O", "2e", 0, 0.5, 0.5], ["O", "2f", 0, 0.5, 0], ["O", "2g", 0, 0, 0.2497], ["O", "2h", 0.5, 0.5, 0.2547]], "relaxed_in": "r²SCAN+U (U = 1.7 eV on Mn and 1 eV on Cr)", "starting_structure": "a calculated one from the Materials Project"}, "ground_state": {"method": "r²SCAN+U", "program": "dft", "energy_above_hull_meV_per_atom": 98, "magnetic_order": "ferromagnetic"}, "notes_on_the_results": {"notes": ["The plasma frequency is 2.09 eV in the ab plane and 0.58 along c, with a root mean square of 1.74.", "The resistivity times λ is 56.6 × 10⁻¹⁶ Ω m² in the ab plane and 754 along c, with a harmonic mean of 81.9.", "The mean plasma frequency is 1.74 eV for the majority spin and 0.02 eV for the minority spin, which add in squares. In these sums the two spins have 0.05 and 0.00 states per eV and atom. With one relaxation time, the current's spin polarisation is 100%, in favour of the majority spin.", "The remaining notes are on the crystal's structure and ground state.", "Another structure of this formula, one from the Materials Project in space group P4/mmm too but with its atoms arranged differently, lies 6 meV per atom below the crystal.", "The lowest calculated mixture of competing phases rests on the fitted energy of Mn, with which that metal's compounds are usually off by 0.1 eV for each of its atoms, and seldom by over 0.3. Alloys and other metal-rich compounds of Mn are left out in r²SCAN+U, and one of them might lower the mixture.", "The Cr ions lie on a symmetry axis and, by a rough count from the net moment, may have their d level partly filled, and no run started from a Jahn–Teller distortion that alternates from ion to ion. So r²SCAN+U could have missed a gap that needs such a distortion, or an order of the orbitals or charges.", "The crystal comes out as a metal with its U, which suits insulators: a U favours moments, and an order of charges or orbitals that would open a gap can be missed."]}, "run_times": {"this_property": ["r²SCAN+U single point with band energies, 5 runs (16 atoms, 1,536 k-points, spin-polarised): from 29 s (bands at 60 k-points) to 43 s (bands at 320 k-points) on 16 vCPUs (AMD EPYC), summing to 2.7 min.", "BoltzTraP2, band interpolation and Boltzmann transport, 3 runs (16 atoms, 4 bands): from 4 s (60 irreducible k-points) to 6 s (324 irreducible k-points) on 4 vCPUs (AMD EPYC), summing to 14 s.", "Together these used 44 vCPU-minutes."]}}